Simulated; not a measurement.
{"formula": "AlPS4", "space_group": "P2_1/c", "property": "spin–orbit splittings at the band edges", "method": {"name": "r²SCAN with spin–orbit coupling", "program": "dft", "known_error": "In our tests on 11 semiconductors with no atom heavier than tellurium, r²SCAN's split-off energies were typically 5% under the measured ones (in Carrier and Wei, arXiv:cond-mat/0403409), while its gaps are usually too narrow, and its spin splittings have had only one test against measurement (Sakano et al., arXiv:1205.3005)."}, "notes": ["The bands, and so the gap, were made self-consistent with spin–orbit coupling, with no atom moved.", "The crystal has an inversion, which with time reversal keeps every level twofold, so no band's spins are split.", "Coordinates of k are in the reciprocal axes of the conventional cell.", "The remaining notes are on the crystal's structure and ground state.", "The gap in r²SCAN+rVV10 is typically 20 to 30% too narrow, by our tests."], "structure": {"cell": {"a": 8.266, "b": 7.828, "c": 11.798, "beta": 133.36}, "sites": [["Al", "4e", 0.12, 0.032, 0.3854], ["P", "4e", 0.1389, 0.24, 0.6504], ["S", "4e", 0.2009, 0.7321, 0.9916], ["S", "4e", 0.2423, 0.2319, 0.0352], ["S", "4e", 0.2498, 0.0187, 0.7778], ["S", "4e", 0.2755, 0.0424, 0.2855]], "relaxed_in": "r²SCAN+rVV10", "starting_structure": "a guess, made by putting other elements into another crystal's structure, and relaxing or resizing it with learned potentials"}, "values": {"r²SCAN_gap_without_the_coupling_eV": 2.72, "r²SCAN_gap_with_the_coupling_eV": 2.72, "valence_top_at": "zone-boundary point k = (0.5, 0, 0)", "conduction_bottom_at": "near k = (0.17, 0, 0.08)", "valence_spin_splitting_meV": 0, "valence_spin_splitting_coefficient_α_eV_Å": 0, "conduction_spin_splitting_meV": 0, "conduction_spin_splitting_coefficient_α_eV_Å": 0}, "ground_state": {"method": "r²SCAN+rVV10", "program": "dft", "energy_above_hull_meV_per_atom": 0, "magnetic_order": "none"}, "notes_on_the_results": {"notes": ["Without the coupling, neither edge is a threefold level that lies clear of the other bands, so no split-off energy is given."]}, "run_times": {"this_property": ["r²SCAN single point (24 atoms, 3×3×3 k-mesh): 10 s on 4 vCPUs (AMD EPYC).", "r²SCAN single point (24 atoms, 90 k-points): 9 s on 16 vCPUs (AMD EPYC).", "r²SCAN single point with band energies, 3 runs (24 atoms, 3×3×3 k-mesh): from 10 s (bands at 26 k-points) to 16 s (bands at 55 k-points) on 16 vCPUs (AMD EPYC), summing to 36 s.", "r²SCAN+SOC single point with band energies (24 atoms, 3×3×3 k-mesh, with a search for the band edges over many further k-points): 18 s on 16 vCPUs (AMD EPYC).", "Together these used 17 vCPU-minutes."]}}